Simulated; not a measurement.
{"step": "CH3OH* → CH3O* + H*", "covered_by": "(EtCp)*, 3 in the cell, or 1.9 a nm²", "abbreviations": {"EtCp": "ethylcyclopentadienyl, C7H9"}, "face": "Ru(0001)", "about": "Part of a network of reactions for the thermal atomic layer deposition of Ru on itself. The slab was cut from the crystal at rev-vdW-DF2's lattice (a = 2.711, c = 4.276 Å), and is 6.4 Å thick, with its lowest 50% of atoms held. In rev-vdW-DF2's tests of this slab with Cl, CO and an adatom, a finer k-mesh than the energies' moved an energy of adsorption by up to 0.01 eV (0.5%), a wider cell (where the site was the same) by 0.01 eV (0.6%), and more held layers by 0.07 eV (3.3%), where the percentages are of those energies' mean size.", "method": "Plane-wave PAW DFT in our DFT code. rev-vdW-DF2 made the structures and vibrations, from starts that learned potentials proposed, and r²SCAN+rVV10, optB88-vdW and RPBE are single points on those structures. optB88-vdW is close kin to rev-vdW-DF2, so their agreement shows little. RPBE has no dispersion, so it binds large fragments too weakly, to the slab and to each other. A star marks what is adsorbed. Energies are electronic, with no zero-point energy unless they say so. PET-MAD ran with D3 dispersion. The slab is Ru100, with its lowest 50 atoms held, in a cell of 1.59 nm² by 25 Å, with a dipole correction. Its k-mesh is 2×2 shifted for structures and 3×3 shifted for energies, which are extrapolated from a Gaussian smearing of 0.2 eV. Each energy had a search for lower electronic states. rev-vdW-DF2's also tested for a magnet, and the other methods have spin only where it found one. In a bond or a structure the slab's atoms are marked (s) and the layer's (l), and z is from the slab's highest atom under the layer alone. Atoms count as bonded within 1.22 times the sum of their covalent radii plus 0.1 Å, and hollows of different stacking aren't told apart. Wavenumbers are with the slab held still, so by the reduced mass the stretch of a bond to one of its atoms is too low, by up to about half where that atom is much the lighter. The layer is held still too, so the stretch of a heavy atom's bond to one of its light atoms can be several times too low. The layer's copies are spectators, and whatever the equation names is added to them. Every structure has that same count, which stay whole on the slab but are arranged anew, and its energy is taken against the layer alone, as its own search arranged it, which needn't be the lowest way. What is added can squeeze the spectators into the rest of a small cell, which can cost more than on a wide face at this coverage. Only a metal atom that is added, bare or in a complex, may bond to spectators, and not if one of its ligands is their like. Any other bond to one counts as another species, and so as another step. Whether such a layer would form, or last at a process's temperature, isn't tested here. Each reactant and product is at its lowest found, in a cell of its own with the whole layer.", "the_layer_alone_in_rev-vdW-DF2": {"copies_by_their_bonds": {"C to 1 Ru (×4); C to 2 Ru": 2, "C to 1 Ru (×5)": 1}}, "search": "The learned potential PET-MAD began 18 scans and 40 guesses with the bonds half made, tried tops in 64 further arrangements of the spectators, and refined the lowest. DFT tried 3 of its lowest paths, and a lower one may exist. Moves between sites, of the spectators too, are taken to be faster than the step.", "known_errors": ["Against 15 barriers of small molecules on Ru, Rh, Ir and NiAl, derived from measurements (three are those of functionals that match molecular beams, one of them RPBE), the mean absolute error was 0.41 eV (46% of the mean size) in rev-vdW-DF2, 0.50 (55%) in r²SCAN+rVV10, 0.35 (39%) in optB88-vdW and 0.16 (18%) in RPBE. On average rev-vdW-DF2 put the 7 from the gas 0.56 eV (77%) too low, the 5 splittings on the surface 0.29 eV (31%) too low and the 3 recombinations 0.28 eV (22%) too high. In rev-vdW-DF2, 29 differences between them of over 0.2 eV (0.87 on average) were 58% off, and 86% had the right sign. So rev-vdW-DF2 missed our pass mark (0.2 eV and 25%, with differences under 50% off and 85% right in sign). RPBE met it. Trends between faces are barely tested. No measured case had a halogen, a precursor or a large ligand, or was on Mo or a silicide.", "That check is of clean faces. Among spectators only two values were checked, water's binding among O on Ru and CO's barrier to burning among O on Rh (with 0.44 of a layer, against the measured 0.5), and the mean absolute error was 0.18 eV (20% of the mean size) in rev-vdW-DF2, 0.33 (37%) in r²SCAN+rVV10, 0.18 (21%) in optB88-vdW and 0.27 (30%) in RPBE. These are too few for a pass.", "A lower arrangement may exist. A fragment that is no step's reactant has seldom had such a start.", "Of 161 random states and tops on covered faces, a search twice as long from another seed found one lower by over 0.1 eV for 29 (18%), by 1.12 eV at most, and only a higher one for 25. It found one for 1 of the 2 that had none.", "In 14 random cases with no spin in the narrower cells, VASP's r²SCAN+rVV10 gave the saddles' heights over their two ends within 0.008 eV of this program's on average (1.0% of their mean size), and 0.04 eV at worst."], "outcome": "The top is a saddle that was converged on DFT's forces, with a negative curvature along its mode. DFT relaxations from its two sides gave the structures before and after it. Those could stop at 0.05 eV/Å, so either may be a shelf and no true minimum.", "top_above_the_reactants_eV": {"covered": {"rev-vdW-DF2": 0.59, "r²SCAN+rVV10": 0.55, "optB88-vdW": 0.65, "RPBE": 1.12, "range": "0.57 eV, 78% of their mean size (0.10 eV without RPBE)"}, "clean": {"rev-vdW-DF2": 0.74, "r²SCAN+rVV10": 0.8, "optB88-vdW": 0.78, "RPBE": 0.84}}, "top_above_the_free_molecule_eV": {"covered": {"rev-vdW-DF2": 0.05, "r²SCAN+rVV10": -0.07, "optB88-vdW": 0.01, "RPBE": 1.13, "range": "1.20 eV, 381% of their mean size (0.12 eV without RPBE)", "signs": "differ"}, "clean": {"rev-vdW-DF2": -0.02, "r²SCAN+rVV10": -0.11, "optB88-vdW": 0.0, "RPBE": 0.72}}, "top_above_the_products_eV": {"covered": {"rev-vdW-DF2": 1.33, "r²SCAN+rVV10": 1.43, "optB88-vdW": 1.31, "RPBE": 1.38, "range": "0.12 eV, 9% of their mean size (0.12 eV without RPBE)"}, "clean": {"rev-vdW-DF2": 1.43, "r²SCAN+rVV10": 1.57, "optB88-vdW": 1.43, "RPBE": 1.3}}, "reaction_energy_eV": {"covered": {"rev-vdW-DF2": -0.74, "r²SCAN+rVV10": -0.87, "optB88-vdW": -0.66, "RPBE": -0.26, "range": "0.61 eV, 96% of their mean size (0.21 eV without RPBE)", "signs": "agree"}, "clean": {"rev-vdW-DF2": -0.69, "r²SCAN+rVV10": -0.77, "optB88-vdW": -0.65, "RPBE": -0.46}}, "rise_of_the_top_from_the_clean_face_eV": {"rev-vdW-DF2": 0.07, "r²SCAN+rVV10": 0.04, "optB88-vdW": 0.02, "RPBE": 0.41, "range": "0.39 eV, 289% of their mean size (0.05 eV without RPBE)", "signs": "too near zero to tell"}, "rates": {"about": "By transition-state theory, at kT/h over the highest in free energy of the top and the two sides, with no tunnelling, diffusion or count of equivalent paths. Where two fragments meet, a constant is per site, and is to be multiplied by both coverages. The adsorbate's atoms vibrate harmonically on a rigid slab, with imaginary modes and those under 50 cm⁻¹ raised to that, which understates the entropy of what is loosely bound. They leave out the layer's own vibrations and the entropy of its arrangements.", "°C": [200, 300, 400], "forward": {"rev-vdW-DF2_zero_point_change_to_the_top_eV": -0.21, "rev-vdW-DF2_prefactor_over_the_top_at_300_°C_per_s": "4.8e+11", "log10_rate_constant_per_s": {"rev-vdW-DF2": [7.5, 8.3, 8.8], "r²SCAN+rVV10": [7.9, 8.6, 9.1], "optB88-vdW": [6.9, 7.8, 8.4], "RPBE": [2.0, 3.7, 4.9], "range": [5.9, 4.9, 4.2], "range_without_RPBE": [1.0, 0.8, 0.7]}}, "backward": {"rev-vdW-DF2_zero_point_change_to_the_top_eV": -0.1, "rev-vdW-DF2_prefactor_over_the_top_at_300_°C_per_s": "2.2e+13", "log10_rate_constant_per_s": {"rev-vdW-DF2": [0.2, 2.5, 4.2], "r²SCAN+rVV10": [-0.9, 1.7, 3.5], "optB88-vdW": [0.4, 2.7, 4.4], "RPBE": [-0.3, 2.1, 3.9], "range": [1.3, 1.0, 0.9], "range_without_RPBE": [1.3, 1.0, 0.9]}}, "from_the_gas": {"about": "Of an ideal gas that is trapped at every collision, and then either leaves or takes this step, on 15 sites a nm². It assumes a free way to where the path begins, which may be a ready hole in the layer, so the real chance may be orders of magnitude lower.", "collisions_per_site_and_s_at_10_Pa": [14000.0, 13000.0, 12000.0], "log10_chance_per_collision_if_the_way_in_is_free": {"rev-vdW-DF2": [-2.4, -2.6, -2.6], "r²SCAN+rVV10": [-1.3, -1.6, -1.7], "optB88-vdW": [-2.1, -2.3, -2.4], "RPBE": [-14.0, -12.1, -10.7], "range": [12.7, 10.5, 9.0], "range_without_RPBE": [1.1, 1.0, 0.9]}}}, "in_rev-vdW-DF2": {"apart": {"CH3OH*": "no bond to the slab", "CH3O*": "O to 3 Ru", "H*": "H to 3 Ru"}, "along_the_path": {"before": {"eV_against_the_top_on_the_structures_mesh": -0.48, "parting_O5–H6_Å": 0.99, "bonded": "O to 1 Ru"}, "top": {"eV_against_the_top_on_the_structures_mesh": 0.0, "parting_O5–H6_Å": 1.4, "bonded": "O to 1 Ru; H to 1 Ru"}, "after": {"eV_against_the_top_on_the_structures_mesh": -0.86, "parting_O5–H6_Å": 3.18, "bonded": "O to 1 Ru; H to 3 Ru"}}, "at_the_top": {"bonds_to_the_slab_Å": {"O5–Ru(s)": [2.16], "H6–Ru(s)": [1.92]}, "own_bonds_Å": {"C1–H2": 1.12, "C1–H3": 1.11, "C1–H4": 1.11, "C1–O5": 1.41}, "bader_charge_e": -0.4, "bader_charges_e": {"C1": 0.5, "H2": -0.01, "H3": -0.01, "H4": -0.0, "O5": -0.99, "H6": 0.12}, "work_function_eV": {"the_layer_alone": 3.76, "with_it": 3.64}, "wavenumbers_cm-1": "1127i 80 93 200 210 238 317 620 860 999 1112 1118 1388 1404 1411 2749 2885 2929", "to_the_nearest_spectators_Å": ["H6–H(l) 2.43", "O5–H(l) 2.46", "H6–H(l) 2.67"], "structure_Å": "C1 0.00 0.00 2.84; H2 0.98 -0.25 2.36; H3 -0.06 -0.51 3.82; H4 -0.01 1.10 2.99; O5 -1.09 -0.39 2.03; H6 -0.84 -1.53 1.26; Ru(s) -1.03 0.05 -0.09; Ru(s) 0.27 -2.32 -0.11; H(l) 1.05 -2.69 2.26; H(l) -3.48 -0.82 2.46; H(l) -2.60 -3.08 2.54"}}, "notes": ["CH3OH* is bound differently on the clean face (O to 1 Ru), so the two faces' values are of unlike states.", "Some of the clean face's values are from a cell of another width."], "doubts": ["The barrier to getting through the layer from the gas has no estimate here, and may be what limits this step."], "run_times": ["a search for a fragment's layers with the learned potential PET-MAD (244 atoms): 4,527 s on 16 vCPUs (AMD EPYC).", "anneals by molecular dynamics, and relaxations with a learned potential, and not DFT (148 atoms): 138 s on one shared H100.", "relaxations with a learned potential, and not DFT (148 atoms): 2 s on one shared H100.", "rev-vdW-DF2 relaxation of a slab in our DFT code, 4 runs (148 atoms): 525 to 856 s each on 16 vCPUs (AMD EPYC).", "rev-vdW-DF2 single point on a slab in our DFT code, with a search for lower electronic states, 4 runs (148 to 154 atoms): 71 to 1,667 s each on 16 vCPUs (AMD EPYC, Intel Xeon).", "a search for a fragment's poses with the learned potential PET-MAD (106 atoms): 218 s on 16 vCPUs (AMD EPYC).", "a search for a step's saddles with the learned potential PET-MAD, 2 runs (106 to 154 atoms): 910 to 1,781 s each on 16 vCPUs (Intel Xeon).", "a search for a fragment's poses among spectators with the learned potential PET-MAD (154 atoms): 660 s on 16 vCPUs (AMD EPYC).", "rev-vdW-DF2 search for a saddle and its ends in our DFT code, with the learned potential PET-MAD choosing the steps (154 atoms): 3,599 s on 16 vCPUs (Intel Xeon).", "r²SCAN+rVV10 single point on a slab in our DFT code, with a search for lower electronic states, 2 runs (148 to 154 atoms): 371 to 793 s each on 16 vCPUs (AMD EPYC).", "optB88-vdW single point on a slab in our DFT code, with a search for lower electronic states, 2 runs (148 to 154 atoms): 160 to 193 s each on 16 vCPUs (AMD EPYC).", "RPBE single point on a slab in our DFT code, with a search for lower electronic states, 2 runs (148 to 154 atoms): 97 to 139 s each on 16 vCPUs (AMD EPYC).", "rev-vdW-DF2 force constants of an adsorbate by finite differences in our DFT code (154 atoms): 1,590 s on 16 vCPUs (AMD EPYC)."]}